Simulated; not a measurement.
{"formula": "Sn6As2Te3Se", "space_group": "C2/m", "property": "orbital make-up of the electronic states", "method": {"name": "r²SCAN+rVV10, with Löwdin's projections of the states", "program": "our DFT code", "known_error": "In our tests on 61 crystals, our DFT code and VASP agreed within 0.05 eV on a centre and 1 point on a share nine times in ten, but another choice of orbitals often changes a share by 10 to 60% of itself, and typically moves a centre by 0.1 eV, or by 0.3 for an early metal's d and 0.7 for a metal's p."}, "notes": ["Our DFT code projects the states on free atoms' orbitals, made orthogonal by Löwdin's method, and our own script averages over energy, so counts and shares are approximate.", "A shell's centre is the mean energy of the middle 80% of its filled states, over all its element's atoms, and its marks are the means around their 10% and 90% points. Its count includes its share of the bonds, so a formally empty shell has one too.", "Energies are from the Fermi level, and states are counted down to −17 eV. A shell may have gaps between its marks, so its centre is a mean and needn't be a level. Weight in a distant band can pull a mark far out, and the centre too.", "Densities of states are of both spins, and are converged to about 5%, except beside narrow peaks and in dips. Those at the Fermi level are averaged over about 0.1 eV, so beside a steep edge they take in its tail.", "The rest of the states lies in shells that aren't named, such as most elements' outer s, or in no orbital, as between the atoms.", "These states are calculated without spin–orbit coupling, which would split Se 4p, Sn 5p and Te 5p."], "structure": {"cell": {"a": 18.783, "b": 4.262, "c": 8.569, "beta": 104.05}, "sites": [["Sn", "4i", 0.1662, 0, 0.6018], ["Sn", "4i", 0.1737, 0, 0.0662], ["Sn", "4i", 0.4918, 0, 0.2559], ["As", "4i", 0.3333, 0, 0.1655], ["Te", "2a", 0, 0, 0], ["Te", "4i", 0.3338, 0, 0.6655], ["Se", "2c", 0, 0, 0.5]], "relaxed_in": "r²SCAN+rVV10", "starting_structure": "a calculated one from the Alexandria database"}, "values": {"filled_shells": {"Sn 5s": {"electrons_per_atom": 1.8, "centre_eV": -6.32, "lower_mark_eV": -9.8, "upper_mark_eV": -1.0}, "Sn 5p": {"electrons_per_atom": 2.0, "centre_eV": null, "lower_mark_eV": null, "upper_mark_eV": -1.0}, "As 4s": {"electrons_per_atom": 1.7, "centre_eV": -10.73, "lower_mark_eV": -12.2, "upper_mark_eV": -5.3}, "As 4p": {"electrons_per_atom": 3.6, "centre_eV": -3.12, "lower_mark_eV": -7.4, "upper_mark_eV": -0.7}, "Te 5s": {"electrons_per_atom": 1.8, "centre_eV": -11.44, "lower_mark_eV": -12.4, "upper_mark_eV": -7.2}, "Te 5p": {"electrons_per_atom": 4.3, "centre_eV": -3.0, "lower_mark_eV": -6.6, "upper_mark_eV": -0.9}, "Se 4p": {"electrons_per_atom": 4.5, "centre_eV": -3.44, "lower_mark_eV": -6.8, "upper_mark_eV": -1.2}}, "states_at_the_fermi_level_per_eV_per_atom": 0.43, "mean_states_per_eV_per_atom_in_ranges_from_the_fermi_level": {"−1.5 to 0 eV": 0.45, "−0.3 to 0 eV": 0.49, "0 to 0.3 eV": 0.36, "0 to 1.5 eV": 0.27}, "shares_at_the_fermi_level_percent": {"Te 5p": 24, "Sn 5p": 23, "Sn 5s": 22, "As 4p": 22, "Se 4p": 4, "Te 5s": 1, "As 4s": 1, "the rest": 3}, "states_at_the_fermi_level_per_eV_per_atom_of_its_element": {"Sn 5s": 0.19, "Sn 5p": 0.19, "As 4s": 0.026, "As 4p": 0.55, "Te 5s": 0.019, "Te 5p": 0.42, "Se 4p": 0.22}}, "ground_state": {"method": "r²SCAN+rVV10", "program": "our DFT code", "energy_above_hull_meV_per_atom": 41, "magnetic_order": "none"}, "notes_on_the_results": {"notes": ["Part of Sn 5p lies far down, among the s bands, which pull its lower mark down to −11.4 eV, and can pull its centre too, which comes out at −4.04 eV, so neither is given as a value.", "Within 1.5 eV of the Fermi level the density of states, per eV and atom and averaged over about 0.1 eV, is highest (0.68) at the upper end of that range. Within 1.5 eV of the Fermi level it is lowest (0.019) at +0.75 eV."]}, "run_times": {"this_property": ["Our DFT code, r²SCAN+rVV10 single point with density of states (12 atoms, 405 k-points, 2,048-point k-mesh for the density of states): 3.1 min on 16 vCPUs (Intel Xeon)."]}}